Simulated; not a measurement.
{"formula": "TaH2", "space_group": "Fm-3m", "property": "surface energy and work function", "of": {"face": "(1 1 0)", "termination": "TaH2, with TaH2 at 1.59 Å beneath it as cut"}, "method": {"name": "r²SCAN on a slab", "program": "dft", "known_error": "In our r²SCAN tests, work functions were 0.2 eV too low on average and up to 0.7 (37 faces of 16 crystals), and five elements' mean surface energies within 21% of measurement; compounds' are untested."}, "notes": ["The surface stress is rough: in our test on one face of a metal, it went from 0.8 to 1.9 N/m with the mesh and the thickness.", "The cut breaks 41.7 Ta–Ta (3.19 Å) and 27.8 Ta–H (1.95 Å) bonds per nm², for the two new faces together.", "The slab is bare and stoichiometric. A learned potential (PET-OMat) chose its cut and starting positions, from which r²SCAN relaxed it. A reconstruction may have been missed, and no other thickness was tried.", "The values leave out spin–orbit coupling.", "The remaining notes are on the crystal's structure and ground state.", "A real form can lie above another if it is made at high pressure or temperature. DFT can also misrank two forms, as r²SCAN puts rutile above anatase, and hcp Co above bcc."], "caution": "The crystal's structure or ground state is in some doubt; see the notes after the results.", "values": {"surface_energy_J_per_m2": 1.67, "work_function_eV": 3.96, "tensile_surface_stress_averaged_over_directions_N_per_m": 0.4, "outer_atoms_move_out_from_slab_middle_A": {"Ta": -0.28, "H": 0.15}}, "structure": {"cell": {"a": 4.511}, "sites": [["Ta", "4a", 0, 0, 0], ["H", "8c", 0.25, 0.25, 0.25]], "relaxed_in": "r²SCAN", "starting_structure": "a calculated one from the Materials Project", "slab": {"atoms": 30, "thickness_A": 15.9, "surface_cell": {"a": 3.19, "b": 4.51, "gamma": 90.0}}}, "ground_state": {"method": "r²SCAN", "program": "dft", "energy_above_hull_meV_per_atom": 45, "magnetic_order": "none"}, "notes_on_the_results": {"notes": ["Another cut of this face gives 1.45 J/m².", "The remaining notes are on the crystal's structure and ground state.", "Another structure of this formula, one from OQMD in space group P6_3mc, lies 35 meV per atom below the crystal."]}, "run_times": {"this_property": ["The learned potential PET-OMat, first guess at the structure, which DFT may not use (3 atoms): 7 s on 4 vCPUs (AMD EPYC).", "The learned potential PET-OMat, screening and relaxations of candidate slabs, 3 runs (at most 112 atoms): from 45 s (1 face) to 2.1 min (7 faces) on 16 vCPUs, summing to 3.6 min.", "r²SCAN relaxation in a fixed cell, 4 runs (cell with vacuum): from 8 s (18 atoms, 144 k-points, 6 steps) to 60 s (60 atoms, 48 k-points, 6 steps) on 16 vCPUs (AMD EPYC), summing to 2.3 min.", "r²SCAN single point, 4 runs: from 16 s (18 atoms, 289 k-points, cell with vacuum) to 49 s (6 atoms, 4,437 k-points) on 4 vCPUs (AMD EPYC), summing to 2.1 min.", "r²SCAN single point, 4 runs: from 15 s (6 atoms, 4,182 k-points) to 45 s (42 atoms, 153 k-points, cell with vacuum) on 16 vCPUs (AMD EPYC), summing to 2.0 min.", "Together these used 2.3 vCPU-hours.", "These runs were for 4 cuts of its faces together."]}}